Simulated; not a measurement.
{"formula": "Sr7CaPd2O12", "space_group": "R32", "property": "Seebeck coefficient against doping and temperature", "of": {"carriers": "electrons"}, "method": {"name": "Boltzmann equation at a constant relaxation time, on HSE06's bands with spin–orbit coupling, as our own script fitted them to its levels and r²SCAN's", "program": "The DFT code and BoltzTraP2 26.3.1", "known_error": "In our only tests with gaps over 1 eV in r²SCAN, on three oxides and TiCoSb, whose gaps reach 2.2 eV, it fell short of all 14 measured coefficients, typically by a third."}, "notes": ["BoltzTraP2 interpolated the bands from 87 k-points that symmetry leaves distinct, and misses further points near the edges by about 1 meV.", "Each mass is that of one parabolic band with as many electrons and the same conductivity or Seebeck coefficient.", "The values without an axis are for grains of all orientations side by side.", "While one sign of carrier conducts, the coefficient depends on how the relaxation time changes with energy, and not on its length. The second set of values has scattering in proportion to the density of states, which in doped crystals missed measurements by more, nearly always falling short, and sometimes had the wrong sign.", "Doping only moves the Fermi level in the static crystal's bands, which is crude at 10²¹ per cm³. Phonon drag and polarons are left out, and whether the crystal can be so doped or so heated isn't calculated.", "The remaining notes are on the crystal's structure and ground state.", "In our tests on compounds of Rh, Ir, Pd, Pt or Au with oxygen or a halogen, the gap in r²SCAN was typically 30 to 50% narrower than HSE06's, which may itself be too wide."], "caution": "Some of these results are doubtful; see the notes after them.", "values": {"net_doping_per_cm3": [1e+18, 1e+19, 1e+20, 1e+21], "seebeck_coefficient_microvolt_per_K": {"300 K": [-754, -555, -358, -169], "600 K": [-814, -616, -418, -220], "900 K": [-839, -641, -442, -243]}, "seebeck_coefficient_with_scattering_by_density_of_states_microvolt_per_K": {"300 K": [-684, -486, -294, -132], "600 K": [-786, -588, -390, -200], "900 K": [-824, -625, -427, -230]}, "seebeck_coefficient_by_axis_microvolt_per_K": {"a": {"300 K": [-744, -546, -349, -161], "600 K": [-809, -610, -412, -215], "900 K": [-836, -637, -439, -240]}, "c": {"300 K": [-777, -578, -380, -185], "600 K": [-826, -627, -429, -229], "900 K": [-846, -648, -449, -249]}}, "conductivity_over_relaxation_time_1e18_per_ohm_m_s": {"300 K": [0.0078, 0.078, 0.77, 7.2], "600 K": [0.0061, 0.061, 0.6, 5.8], "900 K": [0.0049, 0.049, 0.49, 4.7]}, "conductivity_over_relaxation_time_by_axis_1e18_per_ohm_m_s": {"a": {"300 K": [0.0082, 0.082, 0.81, 7.3], "600 K": [0.006, 0.06, 0.6, 5.6], "900 K": [0.0048, 0.048, 0.48, 4.5]}, "c": {"300 K": [0.0069, 0.069, 0.69, 7.0], "600 K": [0.0061, 0.061, 0.61, 6.0], "900 K": [0.0052, 0.052, 0.52, 5.0]}}, "fermi_level_above_the_conduction_band_bottom_eV": {"300 K": [-0.16, -0.1, -0.04, 0.04], "600 K": [-0.38, -0.26, -0.14, -0.01], "900 K": [-0.61, -0.44, -0.25, -0.07]}, "conductivity_mass_in_electron_masses": {"300 K": [3.6, 3.6, 3.7, 3.9], "600 K": [4.6, 4.6, 4.7, 4.9], "900 K": [5.7, 5.7, 5.7, 6.0]}, "seebeck_mass_in_electron_masses": {"300 K": [7.5, 7.5, 7.5, 7.3], "600 K": [6.0, 6.0, 6.0, 5.7], "900 K": [4.9, 4.9, 4.8, 4.6]}, "highest_power_factor_over_relaxation_time_1e10_W_per_m_K2_s": {"300 K": 20, "600 K": 28, "900 K": 28}, "doping_at_that_power_factor_per_cm3": {"300 K": 1e+21, "600 K": 1e+21, "900 K": 1e+21}, "seebeck_coefficient_at_that_power_factor_microvolt_per_K": {"300 K": -169, "600 K": -220, "900 K": -243}, "gap_of_these_bands_eV": 3.44}, "structure": {"cell": {"a": 9.721, "c": 11.686}, "sites": [["Sr", "3a", 0, 0, 0], ["Sr", "9d", 0.3686, 0, 0], ["Sr", "9e", 0.6336, 0, 0.5], ["Ca", "3b", 0, 0, 0.5], ["Pd", "6c", 0, 0, 0.2536], ["O", "18f", 0.0255, 0.1833, 0.1518], ["O", "18f", 0.0254, 0.8445, 0.643]], "relaxed_in": "r²SCAN", "starting_structure": "a guess, made by putting other elements into another crystal's structure, and relaxing or resizing it with learned potentials"}, "ground_state": {"method": "r²SCAN", "program": "dft", "energy_above_hull_meV_per_atom": 0, "magnetic_order": "none"}, "notes_on_the_results": {"notes": ["The bands are r²SCAN's, corrected by a fit to HSE06's own levels at 48 k-points. Near the edges the fit misses a point that is left out of it by about 8 meV, on average.", "The bands have a gap of 3.44 eV, against a gap of 2.11 eV in r²SCAN with spin–orbit coupling.", "Within 0.3 eV of their bottom, the conduction bands have minima at Γ (one valley, shared by 2 bands), at the zone-boundary point k = (0.5, 0, 0.5) (3 valleys, in one spin–orbit branch, 0.07 eV higher), at Γ (one valley, 0.14 eV higher) and at Γ (one valley, 0.18 eV higher). Here k is in the reciprocal axes of the conventional cell. Valleys with a barrier of under 15 meV between them count as one. Where the coupling parts the spins, a valley that is named for a point may lie beside it.", "The highest power factor is sought among the dopings of 10¹⁷ to 10²¹ per cm³ that give the coefficient the carriers' own sign, and leave the Fermi level within 0.5 eV of the gap. At 300, 600 and 900 K it is still rising at one of those limits."]}, "run_times": {"this_property": ["r²SCAN+SOC single point with band energies, 4 runs (22 atoms, 32 k-points): from 25 s (bands at 6 k-points) to 84 s (bands at 46 k-points) on 16 vCPUs, summing to 3.3 min.", "Gaussian-process model of a hybrid's correction to the bands, 4 runs: 1 to 3 s each on 4 vCPUs (Intel Xeon), summing to 7 s.", "HSE06+SOC single point with band energies, 7 runs (22 atoms, 3×3×3 k-mesh, bands at 6 k-points, light settings): 3.3 to 6.3 min each on 32 vCPUs (Intel Xeon), summing to 34 min.", "BoltzTraP2, band interpolation and Boltzmann transport (22 atoms, 38 bands, 87 irreducible k-points): 7 s on 4 vCPUs (Intel Xeon).", "BoltzTraP2, band interpolation and search for valleys (22 atoms, 38 bands, 87 irreducible k-points): 2 s on 4 vCPUs (Intel Xeon).", "Together these used 19 vCPU-hours."]}}